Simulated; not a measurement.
{"formula": "Y3Ni3Zn", "space_group": "Cmcm", "property": "orbital make-up of the electronic states", "method": {"name": "r²SCAN, with Löwdin's projections of the states", "program": "our DFT code", "known_error": "In our tests on 61 crystals, our DFT code and VASP agreed within 0.05 eV on a centre and 1 point on a share nine times in ten, but another choice of orbitals often changes a share by 10 to 60% of itself, and typically moves a centre by 0.1 eV, or by 0.3 for an early metal's d and 0.7 for a metal's p."}, "notes": ["Our DFT code projects the states on free atoms' orbitals, made orthogonal by Löwdin's method, and our own script averages over energy, so counts and shares are approximate.", "A shell's centre is the mean energy of the middle 80% of its filled states, over all its element's atoms, and its marks are the means around their 10% and 90% points. Its count includes its share of the bonds, so a formally empty shell has one too.", "In our tests against measurement (in arXiv:1505.05245 and arXiv:2007.11150), r²SCAN put the d states of Zn and Cd 1.6 to 3.2 eV too high.", "Energies are from the Fermi level, and states are counted down to −12 eV, or −17 for Y 4d and Zn 3d. A shell may have gaps between its marks, so its centre is a mean and needn't be a level. Weight in a distant band can pull a mark far out, and the centre too.", "Densities of states are of both spins, and are converged to about 5%, except beside narrow peaks and in dips. Those at the Fermi level are averaged over about 0.1 eV, so beside a steep edge they take in its tail.", "The rest of the states lies in shells that aren't named, such as most elements' outer s, or in no orbital, as between the atoms. Most metals' empty p shells aren't projected on, so their neighbours' counts and shares take in part of that weight.", "The d shell of Y is wide enough to take in part of the neighbours' states, so its weight in the filled states and at the Fermi level can be too high."], "values": {"filled_shells": {"Y 4d": {"electrons_per_atom": 2.3, "centre_eV": -2.1, "lower_mark_eV": -4.3, "upper_mark_eV": -0.3}, "Ni 3d": {"electrons_per_atom": 8.9, "centre_eV": -2.01, "lower_mark_eV": -2.8, "upper_mark_eV": -1.1}, "Zn 3d": {"electrons_per_atom": 9.9, "centre_eV": -7.32, "lower_mark_eV": -7.4, "upper_mark_eV": -7.2}}, "states_at_the_fermi_level_per_eV_per_atom": 0.59, "mean_states_per_eV_per_atom_in_ranges_from_the_fermi_level": {"−1.5 to 0 eV": 0.86, "−0.3 to 0 eV": 0.58, "0 to 0.3 eV": 0.76, "0 to 1.5 eV": 0.86}, "shares_at_the_fermi_level_percent": {"Y 4d": 50, "Ni 3d": 25, "the rest": 24}, "states_at_the_fermi_level_per_eV_per_atom_of_its_element": {"Y 4d": 0.69, "Ni 3d": 0.35, "Zn 3d": 0.009}}, "structure": {"cell": {"a": 4.166, "b": 9.746, "c": 12.96}, "sites": [["Y", "4c", 0, 0.0109, 0.25], ["Y", "8f", 0, 0.2941, 0.1035], ["Ni", "4c", 0, 0.7143, 0.25], ["Ni", "8f", 0, 0.418, 0.5897], ["Zn", "4a", 0, 0, 0]], "relaxed_in": "r²SCAN", "starting_structure": "a calculated one from the Alexandria database"}, "ground_state": {"method": "r²SCAN", "program": "our DFT code", "energy_above_hull_meV_per_atom": 5, "magnetic_order": "none"}, "notes_on_the_results": {"notes": ["Within 1.5 eV of the Fermi level the density of states, per eV and atom and averaged over about 0.1 eV, is highest (1.97) at the lower end of that range. Within 1.5 eV of the Fermi level it is lowest (0.54) at −0.10 eV."]}, "run_times": {"this_property": ["Our DFT code, r²SCAN single point with density of states (14 atoms, 243 k-points, 1,445-point k-mesh for the density of states): 37 s on 16 vCPUs (AMD EPYC)."]}}